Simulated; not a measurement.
{"formula": "BaAu2GeSeS3", "space_group": "P1", "property": "infrared spectrum", "method": {"name": "r²SCAN+rVV10, from the harmonic vibrations at Γ and the Born charges, with the response to a field in r²SCAN", "program": "dft", "known_error": "In our tests of r²SCAN on 200 measured infrared and Raman lines of 41 crystals, half of the frequencies were within 1.6% and nine in ten within 7%, soft ones worst, but no intensity was compared with a measurement."}, "notes": ["By symmetry, the optical modes are 21A, seen in both Raman and infrared spectra.", "Only a few kinds of bond are examined in naming a mode's motion, so it may also stretch others.", "The lines are at their harmonic, transverse frequencies. Stability away from Γ wasn't calculated. Intensities are areas, averaged over directions and for a mole of the formula as it's written. A relative one has the largest as 100. Only the main shares of the kinetic energy are given.", "The values leave out spin–orbit coupling."], "caution": "The crystal's structure or ground state is in some doubt; see the notes after the results.", "structure": {"cell": {"a": 6.446, "b": 6.433, "c": 6.47, "alpha": 77.91, "beta": 59.81, "gamma": 61.16}, "sites": [["Ba", "1a", 0, 0, 0], ["Au", "1a", 0.4932, 0.3255, 0.6812], ["Au", "1a", 0.5015, 0.6955, 0.3339], ["Ge", "1a", 0.9923, 0.502, 0.512], ["Se", "1a", 0.3791, 0.4968, 0.1607], ["S", "1a", 0.0283, 0.5038, 0.8389], ["S", "1a", 0.6373, 0.8373, 0.5223], ["S", "1a", 0.9596, 0.1734, 0.5017]], "relaxed_in": "r²SCAN+rVV10", "starting_structure": "a calculated one from the Open Quantum Materials Database"}, "values": {"infrared_active_lines": 21, "strongest_line_cm-1": 365, "its_intensity_km_per_mol": 305, "total_intensity_km_per_mol": 1399, "highest_polar_longitudinal_frequency_cm-1": 382, "lines": [{"frequency_cm-1": 34, "symmetry": "A", "relative_intensity": 6, "raman_active": true, "kinetic_energy": "Ba 56%, Au 24%"}, {"frequency_cm-1": 38, "symmetry": "A", "relative_intensity": 8, "raman_active": true, "kinetic_energy": "Ba 56%, Au 27%"}, {"frequency_cm-1": 52, "symmetry": "A", "relative_intensity": 0, "raman_active": true, "kinetic_energy": "Au 82%, Ba 16%"}, {"frequency_cm-1": 66, "symmetry": "A", "relative_intensity": 6, "raman_active": true, "kinetic_energy": "Ba 46%, Au 43%"}, {"frequency_cm-1": 73, "symmetry": "A", "relative_intensity": 2, "raman_active": true, "kinetic_energy": "Au 85%"}, {"frequency_cm-1": 82, "symmetry": "A", "relative_intensity": 10, "raman_active": true, "kinetic_energy": "Ge 37%, Se 17%, S 16%"}, {"frequency_cm-1": 86, "symmetry": "A", "relative_intensity": 0, "raman_active": true, "kinetic_energy": "Au 100%"}, {"frequency_cm-1": 113, "symmetry": "A", "relative_intensity": 14, "raman_active": true, "kinetic_energy": "Ge 34%, Ba 29%, S 19%"}, {"frequency_cm-1": 123, "symmetry": "A", "relative_intensity": 13, "raman_active": true, "kinetic_energy": "Se 62%, Ba 18%"}, {"frequency_cm-1": 145, "symmetry": "A", "relative_intensity": 5, "raman_active": true, "kinetic_energy": "S 40%, Ge 36%"}, {"frequency_cm-1": 159, "symmetry": "A", "relative_intensity": 14, "raman_active": true, "kinetic_energy": "S 70%, Ge 19%"}, {"frequency_cm-1": 173, "symmetry": "A", "relative_intensity": 13, "raman_active": true, "kinetic_energy": "S 84%"}, {"frequency_cm-1": 200, "symmetry": "A", "relative_intensity": 50, "raman_active": true, "kinetic_energy": "S 84%"}, {"frequency_cm-1": 209, "symmetry": "A", "relative_intensity": 5, "raman_active": true, "kinetic_energy": "Se 76%, Au 17%"}, {"frequency_cm-1": 255, "symmetry": "A", "relative_intensity": 28, "raman_active": true, "kinetic_energy": "Se 45%, Ge 40%"}, {"frequency_cm-1": 304, "symmetry": "A", "relative_intensity": 9, "raman_active": true, "kinetic_energy": "S 97%", "motion": "stretches Au–S"}, {"frequency_cm-1": 315, "symmetry": "A", "relative_intensity": 51, "raman_active": true, "kinetic_energy": "S 83%, Au 15%", "motion": "stretches Au–S"}, {"frequency_cm-1": 322, "symmetry": "A", "relative_intensity": 35, "raman_active": true, "kinetic_energy": "S 82%", "motion": "stretches Au–S"}, {"frequency_cm-1": 347, "symmetry": "A", "relative_intensity": 32, "raman_active": true, "kinetic_energy": "S 85%", "motion": "stretches Ge–S"}, {"frequency_cm-1": 365, "symmetry": "A", "relative_intensity": 100, "raman_active": true, "kinetic_energy": "S 71%, Ge 29%", "motion": "stretches Ge–S"}, {"frequency_cm-1": 371, "symmetry": "A", "relative_intensity": 57, "raman_active": true, "kinetic_energy": "S 68%, Ge 32%", "motion": "stretches Ge–S"}]}, "ground_state": {"method": "r²SCAN+rVV10", "program": "dft", "energy_above_hull_meV_per_atom": 32, "magnetic_order": "none"}, "notes_on_the_results": {"notes": ["The Born charges, as means over directions and each element's atoms, are 2.91 for Ba, 0.41 for Au, 2.70 for Ge, −1.42 for Se and −1.67 for S. A line's dipole needn't follow from the mean Born charges, since their principal values run from 2.27 to 3.41 for Ba, from −0.07 to 0.81 for Au, from 1.78 to 3.49 for Ge, from −1.79 to −1.09 for Se and from −2.20 to −1.22 for S.", "The remaining notes are on the crystal's structure and ground state.", "At its size, the gap in r²SCAN+rVV10 is typically 20 to 40% too narrow, by our tests, and can be under half the real one."]}, "run_times": {"this_property": ["r²SCAN+rVV10 finite-difference Γ-point phonons with their ground state (8 atoms, 5×5×5 k-mesh): 3.3 min on 16 vCPUs (AMD EPYC).", "r²SCAN DFPT permittivity and Born charges with their ground state (8 atoms, 5×5×5 k-mesh, further k-points of its own for the field's response): 58 s on 16 vCPUs (AMD EPYC).", "Together these used 69 vCPU-minutes."]}}